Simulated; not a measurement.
{"formula": "Rb2FeSbF6", "space_group": "I4/mmm", "property": "electric field gradients and quadrupole couplings", "method": {"name": "r²SCAN+U (U = 2.5 eV on Fe)", "program": "dft", "known_error": "In our tests on 74 crystals, none a known magnet or with a U, 83 quadrupole couplings lay typically 10% from the measured ones, but small ones can be far off, and in four salts with nearly degenerate d orbitals Fe's Mössbauer splittings were mostly 1.6 to 3 times too large."}, "notes": ["The gradients are for atoms at rest. Vzz is the tensor's principal value of largest size. A coupling is the size of eQVzz/h, for the isotope's tabulated quadrupole moment Q (Stone, IAEA, INDC(NDS)-0833, 2021). A site's number counts its element's sites in the structure's order.", "Spin–orbit coupling is left out, which can move the gradients at and beside Sb. In our tests it moved some heavy elements' by next to nothing, and Bi's in Bi₂Se₃ by over half.", "The gradients are those of the magnetic state, whose order, uneven filling of the orbitals or slight distortion can give a site a gradient or an asymmetry that the structure's symmetry forbids. Where it makes a site's atoms differ, the largest is given. An NQR line leaves out the hyperfine field of that order, which would split it.", "The remaining notes are on the crystal's structure and ground state.", "In our tests on five chlorides and bromides, the gap in r²SCAN with a U was up to 1.5 eV too narrow. We have tested no fluoride, whose gap may be several eV too narrow.", "r²SCAN+U can choose the wrong magnetic order, or give one to a crystal that really has none."], "caution": "The crystal's structure or ground state is in some doubt; see the notes after the results.", "values": {"sites": {"Rb": {"Vzz_1e21_V_per_m2": 1.16, "asymmetry": 0.02, "isotope": "87Rb", "quadrupole_coupling_size_MHz": 3.74, "highest_NQR_line_MHz": 1.87}, "Fe": {"Vzz_1e21_V_per_m2": 13.1, "asymmetry": 0.0}, "Sb": {"Vzz_1e21_V_per_m2": -73.8, "asymmetry": 0.01, "Vzz_axis": "along c", "isotope": "121Sb", "quadrupole_coupling_size_MHz": 968, "highest_NQR_line_MHz": 291}, "F1": {"Vzz_1e21_V_per_m2": 4.24, "asymmetry": 0.0}, "F2": {"Vzz_1e21_V_per_m2": 8.19, "asymmetry": 0.0}}}, "structure": {"cell": {"a": 6.085, "c": 10.063}, "sites": [["Rb", "4d", 0, 0.5, 0.25], ["Fe", "2a", 0, 0, 0], ["Sb", "2b", 0, 0, 0.5], ["F", "4e", 0, 0, 0.1939], ["F", "8h", 0.247, 0.247, 0]], "relaxed_in": "r²SCAN+U (U = 2.5 eV on Fe)", "starting_structure": "a calculated one from the Alexandria database"}, "ground_state": {"method": "r²SCAN+U", "program": "dft", "energy_above_hull_meV_per_atom": 215, "magnetic_order": "antiferromagnetic"}, "notes_on_the_results": {"notes": ["By Löwdin's projections, Sb's p orbital along the axis of Vzz holds 1.11 electrons, and the two across it 0.42 each on average. These counts move charge from anions to cations, so they compare only between sites with like neighbours, and to about 0.03 electron. In our tests such counts followed large changes of a gradient, but not always those of about 10%.", "The remaining notes are on the crystal's structure and ground state.", "The electrons with a U may settle in several states, and this is the lowest that a search found in this cell."]}, "run_times": {"this_property": ["r²SCAN+U single point with electric field gradients (20 atoms, 108 k-points, spin-polarised): 34 s on 16 vCPUs (Intel Xeon).", "r²SCAN+U single point (20 atoms, 108 k-points, spin-polarised): 48 s on 16 vCPUs (Intel Xeon).", "Together these used 22 vCPU-minutes."]}}